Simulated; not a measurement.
{"formula": "Ni3Sn2S2", "space_group": "R-3m", "property": "shifts of the vibrations at Γ with pressure", "method": {"name": "harmonic modes at Γ, from force constants by perturbation theory in r²SCAN, in cells with 2% less and more volume, with the shape and atoms relaxed", "program": "The DFT code, with our own scripts for the modes and their slopes", "known_error": "In our only test on a metal, Sb, the slope was nearly twice the measured one, while in 14 insulators without moments, half of 62 measured slopes, all under 10 cm⁻¹ per GPa, were met within 0.4."}, "notes": ["A Grüneisen parameter is −d ln ν/d ln V, and a slope is that times the frequency over the bulk modulus, both at zero pressure and 0 K.", "In our tests, two codes' Grüneisen parameters differed by up to 0.15 for lines above 170 cm⁻¹, and mostly by up to 0.4 for those from 90 to 150, and none under 90 was compared. For a line near 90 cm⁻¹ that pressure softens fast, they were −5.9 and −4.4.", "In our tests on 20 non-magnetic metals in r²SCAN, 1.5 times the k-points along each axis changed the highest line's Grüneisen parameter by 3% or less in 18, and by 10 and 14% in the other two.", "The k-points can move a metal's low modes far: in our tests a denser mesh raised one by half in one metal, and made a large imaginary one real in another.", "The values leave out spin–orbit coupling."], "caution": "Some of these results are doubtful; see the notes after them.", "structure": {"cell": {"a": 5.503, "c": 13.048}, "sites": [["Ni", "9d", 0.5, 0, 0.5], ["Sn", "3a", 0, 0, 0], ["Sn", "3b", 0, 0, 0.5], ["S", "6c", 0, 0, 0.2794]], "relaxed_in": "r²SCAN", "starting_structure": "a measured one from the Crystallography Open Database"}, "values": {"highest_mode_slope_cm-1_per_GPa": 3.7, "highest_mode_gruneisen_parameter": 0.75, "least_gruneisen_parameter_of_modes_from_50_cm-1": 0.23, "modes": [{"frequency_cm-1": 75, "symmetry": "A2u", "allowed_in": "infrared", "gruneisen_parameter": 2.9, "slope_cm-1_per_GPa": 2.7, "kinetic_energy_and_motion": "Sn 88%"}, {"frequency_cm-1": 87, "symmetry": "Eu", "allowed_in": "infrared", "gruneisen_parameter": 1.0, "slope_cm-1_per_GPa": 1.0, "kinetic_energy_and_motion": "Sn 86%"}, {"frequency_cm-1": 87, "symmetry": "A1u", "allowed_in": "neither Raman nor infrared", "gruneisen_parameter": 4.5, "slope_cm-1_per_GPa": 4.9, "kinetic_energy_and_motion": "Ni 100%"}, {"frequency_cm-1": 123, "symmetry": "Eu", "allowed_in": "infrared", "gruneisen_parameter": 2.9, "slope_cm-1_per_GPa": 4.4, "kinetic_energy_and_motion": "Sn 48%, Ni 43%"}, {"frequency_cm-1": 133, "symmetry": "Eu", "allowed_in": "infrared", "gruneisen_parameter": 0.9, "slope_cm-1_per_GPa": 1.5, "kinetic_energy_and_motion": "Ni 79%"}, {"frequency_cm-1": 141, "symmetry": "A2u", "allowed_in": "infrared", "gruneisen_parameter": 2.7, "slope_cm-1_per_GPa": 4.7, "kinetic_energy_and_motion": "Sn 49%, Ni 34%, S 17%"}, {"frequency_cm-1": 171, "symmetry": "Eu", "allowed_in": "infrared", "gruneisen_parameter": 2.84, "slope_cm-1_per_GPa": 6.0, "kinetic_energy_and_motion": "Ni 83%"}, {"frequency_cm-1": 201, "symmetry": "A2u", "allowed_in": "infrared", "gruneisen_parameter": 2.39, "slope_cm-1_per_GPa": 6.0, "kinetic_energy_and_motion": "Ni 78%"}, {"frequency_cm-1": 284, "symmetry": "Eg", "allowed_in": "Raman", "gruneisen_parameter": 0.23, "slope_cm-1_per_GPa": 0.8, "kinetic_energy_and_motion": "S 100%; stretches Ni–S"}, {"frequency_cm-1": 351, "symmetry": "Eu", "allowed_in": "infrared", "gruneisen_parameter": 0.29, "slope_cm-1_per_GPa": 1.2, "kinetic_energy_and_motion": "S 54%, Ni 46%; stretches Ni–S"}, {"frequency_cm-1": 373, "symmetry": "A1g", "allowed_in": "Raman", "gruneisen_parameter": 0.79, "slope_cm-1_per_GPa": 3.6, "kinetic_energy_and_motion": "S 100%; stretches Ni–S"}, {"frequency_cm-1": 390, "symmetry": "A2u", "allowed_in": "infrared", "gruneisen_parameter": 0.75, "slope_cm-1_per_GPa": 3.7, "kinetic_energy_and_motion": "S 59%, Ni 40%; stretches Ni–S"}], "bulk_modulus_GPa": 81, "percent_change_of_axes_for_1_percent_of_volume": {"a": 0.41, "c": 0.18}}, "ground_state": {"method": "r²SCAN", "program": "dft", "energy_above_hull_meV_per_atom": 1, "magnetic_order": "none"}, "notes_on_the_results": {"notes": ["If it's really a metal, free electrons largely hide the infrared lines.", "A separate calculation of its harmonic spectrum, by frozen waves, found no imaginary mode at its own wavevectors."]}, "run_times": {"this_property": ["r²SCAN relaxation in a fixed cell, 5 runs (7 atoms, 9×9×9 k-mesh): from 7 s (1 step) to 10 s (3 steps) on 16 vCPUs (AMD EPYC), summing to 41 s.", "r²SCAN DFPT Γ-point phonons with their ground state, 3 runs (7 atoms, 9×9×9 k-mesh): 8.8 to 9.8 min each on 16 vCPUs (AMD EPYC), summing to 28 min.", "Together these used 7.7 vCPU-hours."]}}